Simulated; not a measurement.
{"formula": "Ba4P2O", "space_group": "Cmce", "property": "surface energy and band edges", "of": {"face": "(1 1 0)", "termination": "Ba, with Ba at 0.37 Å and P at 0.64 Å beneath it as cut"}, "method": {"name": "r²SCAN+rVV10 on a slab, with HSE06 for the band edges that are marked so", "program": "dft", "known_error": "In our tests on ten faces, ionisation energies were on average 0.4 eV off in HSE06 and 0.8 in r²SCAN, and up to 1.1 and 1.7 too low (MgO), and seven faces' affinities 0.3 and 0.4 eV off on average, and up to 0.9 and 1.2; the surface energy is untested."}, "notes": ["The cut breaks 14.9 Ba–P (3.18 to 3.64 Å) and 3.0 Ba–O (2.59 Å) bonds per nm², for the two new faces together.", "The slab is bare and stoichiometric. A learned potential (PET-OMat) chose its cut and starting positions, from which r²SCAN+rVV10 relaxed it, with its middle held. A reconstruction may have been missed.", "The remaining notes are on the crystal's structure and ground state.", "The gap in r²SCAN+rVV10 is typically 20 to 30% too narrow, by our tests."], "values": {"surface_energy_J_per_m2": 0.75, "ionisation_energy_eV": 2.47, "electron_affinity_eV": 1.27, "ionisation_energy_hse06_eV": 2.6, "electron_affinity_hse06_eV": 1.01, "gap_at_face_eV": 1.2, "tensile_surface_stress_averaged_over_directions_N_per_m": 0.5, "outer_atoms_move_out_from_slab_middle_A": {"Ba": -0.17}}, "structure": {"cell": {"a": 7.13, "b": 16.552, "c": 7.447}, "sites": [["Ba", "8e", 0.25, 0.0178, 0.25], ["Ba", "8f", 0, 0.1763, 0.9414], ["P", "8f", 0, 0.1351, 0.5214], ["O", "4a", 0, 0, 0]], "relaxed_in": "r²SCAN+rVV10", "starting_structure": "a calculated one from the Materials Project", "slab": {"atoms": 42, "thickness_A": 19.6, "surface_cell": {"a": 7.45, "b": 9.01, "gamma": 90.0}}}, "ground_state": {"method": "r²SCAN+rVV10", "program": "dft", "energy_above_hull_meV_per_atom": 0, "magnetic_order": "none"}, "notes_on_the_results": {"notes": ["Another cut of this face gives 0.66 J/m²."]}, "run_times": {"this_property": ["The learned potential PET-OMat, first guess at the structure, which DFT may not use (14 atoms): 8 s on 4 vCPUs (Intel Xeon).", "The learned potential PET-OMat, screening and relaxations of candidate slabs, 4 runs (at most 128 atoms): from 38 s (1 face) to 4.9 min (13 faces) on 16 vCPUs (Intel Xeon), summing to 7.9 min.", "r²SCAN+rVV10 relaxation in a fixed cell, 8 runs (cell with vacuum): from 17 s (28 atoms, 9 k-points, 4 steps) to 97 s (84 atoms, 4 k-points, 5 steps) on 16 vCPUs (AMD EPYC), summing to 6.2 min.", "r²SCAN+rVV10 single point, 8 runs: from 10 s (14 atoms, 3×3×3 k-mesh) to 41 s (28 atoms, 4 k-points, cell with vacuum) on 4 vCPUs (AMD EPYC), summing to 3.3 min.", "r²SCAN+rVV10 single point, 9 runs: from 16 s (28 atoms, 24 k-points) to 63 s (84 atoms, 6 k-points, cell with vacuum) on 16 vCPUs, summing to 4.7 min.", "r²SCAN+rVV10 single point with band energies, 4 runs (cell with vacuum): from 46 s (42 atoms, 16 k-points, bands at 16 k-points) to 2.4 min (84 atoms, 6 k-points, bands at 14 k-points) on 16 vCPUs (AMD EPYC), summing to 5.2 min.", "r²SCAN+rVV10 single point with band energies, 2 runs (14 atoms, bands at 1 k-point): 10 s (3×3×3 k-mesh) and 13 s (36 k-points) on 4 vCPUs (AMD EPYC).", "HSE06 single point with band energies (14 atoms, 36 k-points, bands at 1 k-point): 31 s on 16 vCPUs (AMD EPYC).", "HSE06 single point, 3 runs (28 atoms, cell with vacuum): from 6.5 min (9 k-points) to 12 min (4 k-points) on 16 vCPUs (AMD EPYC), summing to 25 min.", "HSE06 single point (56 atoms, 2 k-points, cell with vacuum): 28 min on 32 vCPUs (AMD EPYC).", "Together these used 28 vCPU-hours.", "These runs were for 4 cuts of its faces together."]}}